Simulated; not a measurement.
{"formula": "MgB2", "space_group": "P6/mmm", "property": "the elastic constants, and the bulk, shear and Young's moduli, in a hybrid", "method": {"name": "small strains in a hybrid, starting from the crystal as relaxed in r²SCANh", "program": "dft", "run_in": "r²SCANh", "as_run": ["The DFT code strained the relaxed crystal in r²SCANh. Its stresses are corrected for a coarse k-mesh by runs of r²SCAN. r²SCAN has next to no gap there, so that correction is rough. With unscreened exchange a metal's shear constants may be further off."], "in_general": "The crystal is strained slightly along each independent direction, in the hybrid that relaxed it and its own magnetic order. Each cell's atoms are relaxed on a coarse k-mesh, and r²SCAN's change of stress on a fine one corrects for that, except in a magnetic or correlated insulator, or where a strain nearly closes r²SCAN's gap. The moduli are Hill's means at 0 K. The DFT code relaxes the crystal and each strained cell's atoms, and gives the stresses. Our own scripts combine them and fit the constants."}, "caution": "Some of these results are doubtful; see the notes after them.", "structure": {"cell": {"a": 3.074, "c": 3.487}, "sites": [["Mg", "1a", 0, 0, 0], ["B", "2d", "1/3", "2/3", 0.5]], "relaxed_in": "r²SCANh", "starting_structure": "a measured one from the Crystallography Open Database"}, "values": {"bulk_modulus_in_GPa": 154, "shear_modulus_in_GPa": 128, "Young's_modulus_in_GPa": 301}, "notes_on_the_results": {"notes": ["The DFT code strained the relaxed crystal in r²SCANh. Its stresses are corrected for a coarse k-mesh by runs of r²SCAN. r²SCAN has next to no gap there, so that correction is rough. With unscreened exchange a metal's shear constants may be further off.", "Elastic constants in GPa (atoms relaxed under strains of about 2%, x along a and y in the plane of a and b): C₁₁ = 439, C₁₂ = 59.3, C₁₃ = 36.1, C₃₃ = 283, C₄₄ = 79.6.", "A polycrystal, by Hill's mean: bulk modulus 154 GPa, shear modulus 128 GPa, Young's modulus 301 GPa, Poisson's ratio 0.18.", "With 1,210 k-points on the coarse mesh in place of 900, the bulk and shear moduli are 155 and 126 GPa, and single strains' stiffnesses move by up to 7%.", "Held at the hybrid's lattice and not its own, and with its atoms relaxed, r²SCAN gives a bulk modulus of 155 GPa and a shear modulus of 130 GPa."], "on_the_method": {"caveats": ["With 1,210 k-points on the coarse mesh in place of 900, the bulk and shear moduli are 155 and 126 GPa, and single strains' stiffnesses move by up to 7%."]}}, "run_times": {"this_calculation": ["r²SCAN relaxation in a fixed cell for the elastic constants, 5 runs (3 atoms, 12,096 k-points): from 3 s (1 step) to 45 s (4 steps) on 16 vCPUs, summing to 95 s.", "r²SCANh relaxation in a fixed cell for the elastic constants, 4 runs (3 atoms, 900 k-points): from 11 s (1 step) to 74 s (5 steps) on 16 vCPUs (AMD EPYC), summing to 3.0 min.", "r²SCAN single point for the elastic constants, 10 runs (3 atoms): from 2 s (900 k-points) to 6 s (12,096 k-points) on 4 vCPUs (Intel Xeon), summing to 32 s.", "r²SCAN single point for the elastic constants, 2 runs (3 atoms, 12,096 k-points): 7 to 8 s each on 16 vCPUs (Intel Xeon).", "r²SCANh single point for the elastic constants, 4 runs (3 atoms, 1,210 k-points): 16 to 35 s each on 16 vCPUs, summing to 1.7 min.", "Together these used 1.8 vCPU-hours."]}}